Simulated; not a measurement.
{"formula": "CdAlSbSe", "space_group": "R3m", "property": "spin–orbit splittings at the band edges", "method": {"name": "r²SCAN with spin–orbit coupling", "program": "dft", "known_error": "In our tests on 11 semiconductors with no atom heavier than tellurium, r²SCAN's split-off energies were typically 5% under the measured ones (in Carrier and Wei, arXiv:cond-mat/0403409), while its gaps are usually too narrow, and its spin splittings have had only one test against measurement (Sakano et al., arXiv:1205.3005)."}, "notes": ["The bands, and so the gap, were made self-consistent with spin–orbit coupling, with no atom moved.", "The remaining notes are on the crystal's structure and ground state.", "Without spin–orbit coupling, a narrow gap in r²SCAN+rVV10 of a compound of Sb, Te, Hg or Tl can be too wide as well as too narrow.", "With spin–orbit coupling a gap in r²SCAN+rVV10 is usually too narrow, so it needn't be nearer the real one than the gap without."], "caution": "Some of these results are doubtful; see the notes after them.", "values": {"r²SCAN_gap_without_the_coupling_eV": 0.93, "r²SCAN_gap_with_the_coupling_eV": 0.74, "valence_top_at": "Γ", "conduction_bottom_at": "Γ", "valence_spin_splitting_meV": 0, "valence_spin_splitting_coefficient_α_eV_Å": "under 0.05", "conduction_spin_splitting_meV": 0, "conduction_spin_splitting_coefficient_α_eV_Å": 0.11}, "structure": {"cell": {"a": 4.331, "c": 21.154}, "sites": [["Cd", "3a", 0, 0, 0], ["Al", "3a", 0, 0, 0.4951], ["Sb", "3a", 0, 0, 0.8693], ["Se", "3a", 0, 0, 0.3805]], "relaxed_in": "r²SCAN+rVV10", "starting_structure": "a calculated one, made by putting other elements into a structure from the Materials Project or the Crystallography Open Database and relaxing it with the learned potential PET-OMat"}, "ground_state": {"method": "r²SCAN+rVV10", "program": "dft", "energy_above_hull_meV_per_atom": 0, "magnetic_order": "none"}, "notes_on_the_results": {"notes": ["Without the coupling, the valence edge at Γ has three levels within 554 meV. With it, the second pair of levels there lies 289 meV lower than the first, and the third 872 meV lower. The closest fit to one threefold level has a split-off energy of 533 meV. That doesn't count as a value, since levels so far apart may be unrelated, and fit by chance.", "Without the coupling, the conduction edge isn't a threefold level that lies clear of the other bands, so it gets no split-off energy.", "Spins at the valence edge: the band's two branches lie within 1 meV of each other. Near Γ they have no splitting that is linear in k, or one with a coefficient under 0.05 eV Å.", "Spins at the conduction edge: the band's two branches lie within 1 meV of each other. Near Γ they part by 2αk, with a linear coefficient α of 0.11 eV Å across [0 0 1] and next to nothing along it. The spins circle round the point at right angles to k, in Rashba's pattern. Their component along any one axis makes up at most 50% of their squared length, with each direction of k weighted by its splitting squared."]}, "run_times": {"this_property": ["r²SCAN single point, 2 runs (4 atoms): 5 s (108 k-points) and 11 s (392 k-points) on 4 vCPUs (AMD EPYC).", "r²SCAN single point with band energies, 4 runs (4 atoms, 196 k-points): from 8 s (bands at 12 k-points) to 21 s (bands at 150 k-points) on 4 vCPUs (AMD EPYC), summing to 48 s.", "r²SCAN+SOC single point with band energies (4 atoms, 196 k-points, with a search for the band edges): 30 s on 16 vCPUs (AMD EPYC).", "Together these used 12 vCPU-minutes."]}}